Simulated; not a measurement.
{"series": "A molecule breaks one of a surface atom's bonds (the proton's relay: none; the surface: α-cristobalite SiO₂(101) with 4.9 single silanols per nm²; the site: 1; the bond: to *O (a back bond); the atom's end groups: F; the atom's bonds to the solid: 3; the reacting element: Zr)", "what_changes": "the etchant", "about": "These values are gathered from the members' own records, and the series may have further members that aren't given here. A pair of members is compared in the methods that have both. The methods disagree on it if two put it in opposite orders, each by more than any stated margin, and it's otherwise too close to tell if one is within that margin. Signs are counted likewise. A percentage is null where the mean size is within the margin. Agreement between methods doesn't show that they're right.", "quantities": [{"quantity": "the barrier from the lowest earlier minimum on the surface to the saddle, in eV", "methods_and_checks": ["Plane-wave PAW DFT on slabs in VASP 6.6.1, with no zero-point terms. A learned potential proposed the structures, r²SCAN+rVV10 converged them, and any other method is a single point on those. Where 17 saddles from the same search were set against experiments, mostly for small molecules on silicon and metals, r²SCAN+rVV10's energy from the gas was off by 0.38 eV on average (70% of their mean size), and too low in 16. Against seven measured activation energies of eliminations from silanes, halodisilanes and germanes in the gas, r²SCAN+rVV10 with zero-point terms was off by 0.18 eV on average (8%), and missed our mark on the changes between like reactions (0.28 eV off, or about 100% of their mean size). On those molecules ωB97M-V (7%) and CCSD(T) (5%) met our marks. The highest step of one atom's removal didn't predict the measured activation energies of eight whole etches of Si and SiO₂, and missed our mark. Three of those, all by halogens or their atoms, had a stage for which no path to a stable product was found, and the other five were off by 0.8 eV on average (about 80%). These checks, and any counts of repeated searches, are from calculations in our DFT code, another code. The quickest 26 of 28 steps that were searched afresh in both codes had the same sort of outcome, though in one a search found only a part of the path. Their r²SCAN+rVV10 barriers and other energies differed by a mean 0.018 eV (under 2%), and by at most 0.05 eV but for two reaction energies (0.13 and 0.28 eV), whose searches probably found different products. The other 2 weren't compared. RPBE has no dispersion term, so can put a state that dispersion binds, as it does a large adsorbed molecule, far too high. The methods' agreement is therefore also counted without it. A value “on a cluster” is a hybrid's on the slab, corrected to the named method on a cluster that is cut from it, and so isn't independent of that hybrid's."], "members": [{"member": "HCl", "note": "The bond may stay as a dative one, so this is an addition across it.", "r²SCAN+rVV10": 0.22, "CCSD(T) on a cluster": 0.36, "HSE06-D3(BJ)": 0.27, "rev-vdW-DF2": 0.23, "RPBE": 0.27, "ωB97M-V on a cluster": 0.36}, {"member": "HF", "note": "Its own record lists a doubt. The bond may stay as a dative one, so this is an addition across it.", "r²SCAN+rVV10": 0.38, "CCSD(T) on a cluster": 0.48, "HSE06-D3(BJ)": 0.38, "rev-vdW-DF2": 0.38, "RPBE": 0.32, "ωB97M-V on a cluster": 0.47}, {"member": "H₂O", "note": "The bond may stay as a dative one, so this is an addition across it.", "r²SCAN+rVV10": 0.82, "CCSD(T) on a cluster": 0.95, "HSE06-D3(BJ)": 0.84, "rev-vdW-DF2": 0.79, "RPBE": 0.8, "ωB97M-V on a cluster": 0.93}], "agreement": {"margin": 0.03, "all methods but CCSD(T) on a cluster and RPBE and ωB97M-V on a cluster": {"on_each_member's_sign": {"agree": 3, "disagree": 0}, "on_each_pair's_order": {"agree": 3, "disagree": 0}}, "all methods": {"on_each_member's_sign": {"agree": 3, "disagree": 0}, "on_each_pair's_order": {"agree": 3, "disagree": 0}}, "HSE06-D3(BJ) against r²SCAN+rVV10": {"on_each_member's_sign": {"agree": 3, "disagree": 0}, "on_each_pair's_order": {"agree": 3, "disagree": 0}, "mean_difference": 0.0233, "mean_absolute_difference_as_percent_of_the_mean_size": 4.9, "mean_absolute_difference_in_changes_between_members_as_percent_of_their_mean_size": 8.3}, "rev-vdW-DF2 against r²SCAN+rVV10": {"on_each_member's_sign": {"agree": 3, "disagree": 0}, "on_each_pair's_order": {"agree": 3, "disagree": 0}, "mean_difference": -0.00667, "mean_absolute_difference_as_percent_of_the_mean_size": 2.8, "mean_absolute_difference_in_changes_between_members_as_percent_of_their_mean_size": 6.7}, "CCSD(T) on a cluster against r²SCAN+rVV10": {"on_each_member's_sign": {"agree": 3, "disagree": 0}, "on_each_pair's_order": {"agree": 3, "disagree": 0}, "mean_difference": 0.123, "mean_absolute_difference_as_percent_of_the_mean_size": 26.1, "mean_absolute_difference_in_changes_between_members_as_percent_of_their_mean_size": 6.7}, "RPBE against r²SCAN+rVV10": {"on_each_member's_sign": {"agree": 3, "disagree": 0}, "on_each_pair's_order": {"agree": 3, "disagree": 0}, "mean_difference": -0.01, "mean_absolute_difference_as_percent_of_the_mean_size": 9.2, "mean_absolute_difference_in_changes_between_members_as_percent_of_their_mean_size": 18.3}, "ωB97M-V on a cluster against r²SCAN+rVV10": {"on_each_member's_sign": {"agree": 3, "disagree": 0}, "on_each_pair's_order": {"agree": 3, "disagree": 0}, "mean_difference": 0.113, "mean_absolute_difference_as_percent_of_the_mean_size": 23.9, "mean_absolute_difference_in_changes_between_members_as_percent_of_their_mean_size": 8.3}}}, {"quantity": "the largest rise on the whole way from the reactants to the products, any desorption included, in eV", "methods_and_checks": ["Plane-wave PAW DFT on slabs in VASP 6.6.1, with no zero-point terms. A learned potential proposed the structures, r²SCAN+rVV10 converged them, and any other method is a single point on those. Where 17 saddles from the same search were set against experiments, mostly for small molecules on silicon and metals, r²SCAN+rVV10's energy from the gas was off by 0.38 eV on average (70% of their mean size), and too low in 16. Against seven measured activation energies of eliminations from silanes, halodisilanes and germanes in the gas, r²SCAN+rVV10 with zero-point terms was off by 0.18 eV on average (8%), and missed our mark on the changes between like reactions (0.28 eV off, or about 100% of their mean size). On those molecules ωB97M-V (7%) and CCSD(T) (5%) met our marks. The highest step of one atom's removal didn't predict the measured activation energies of eight whole etches of Si and SiO₂, and missed our mark. Three of those, all by halogens or their atoms, had a stage for which no path to a stable product was found, and the other five were off by 0.8 eV on average (about 80%). These checks, and any counts of repeated searches, are from calculations in our DFT code, another code. The quickest 26 of 28 steps that were searched afresh in both codes had the same sort of outcome, though in one a search found only a part of the path. Their r²SCAN+rVV10 barriers and other energies differed by a mean 0.018 eV (under 2%), and by at most 0.05 eV but for two reaction energies (0.13 and 0.28 eV), whose searches probably found different products. The other 2 weren't compared. RPBE has no dispersion term, so can put a state that dispersion binds, as it does a large adsorbed molecule, far too high. The methods' agreement is therefore also counted without it. A value “on a cluster” is a hybrid's on the slab, corrected to the named method on a cluster that is cut from it, and so isn't independent of that hybrid's."], "members": [{"member": "HCl", "note": "The bond may stay as a dative one, so this is an addition across it.", "r²SCAN+rVV10": 0.22, "CCSD(T) on a cluster": 0.36, "HSE06-D3(BJ)": 0.27, "rev-vdW-DF2": 0.23, "RPBE": 0.27, "ωB97M-V on a cluster": 0.36}, {"member": "HF", "note": "Its own record lists a doubt. The bond may stay as a dative one, so this is an addition across it.", "r²SCAN+rVV10": 0.38, "CCSD(T) on a cluster": 0.48, "HSE06-D3(BJ)": 0.38, "rev-vdW-DF2": 0.38, "RPBE": 0.32, "ωB97M-V on a cluster": 0.47}, {"member": "H₂O", "note": "The bond may stay as a dative one, so this is an addition across it.", "r²SCAN+rVV10": 0.82, "CCSD(T) on a cluster": 0.95, "HSE06-D3(BJ)": 0.84, "rev-vdW-DF2": 0.79, "RPBE": 0.8, "ωB97M-V on a cluster": 0.93}], "agreement": {"margin": 0.03, "all methods but CCSD(T) on a cluster and RPBE and ωB97M-V on a cluster": {"on_each_member's_sign": {"agree": 3, "disagree": 0}, "on_each_pair's_order": {"agree": 3, "disagree": 0}}, "all methods": {"on_each_member's_sign": {"agree": 3, "disagree": 0}, "on_each_pair's_order": {"agree": 3, "disagree": 0}}, "HSE06-D3(BJ) against r²SCAN+rVV10": {"on_each_member's_sign": {"agree": 3, "disagree": 0}, "on_each_pair's_order": {"agree": 3, "disagree": 0}, "mean_difference": 0.0233, "mean_absolute_difference_as_percent_of_the_mean_size": 4.9, "mean_absolute_difference_in_changes_between_members_as_percent_of_their_mean_size": 8.3}, "rev-vdW-DF2 against r²SCAN+rVV10": {"on_each_member's_sign": {"agree": 3, "disagree": 0}, "on_each_pair's_order": {"agree": 3, "disagree": 0}, "mean_difference": -0.00667, "mean_absolute_difference_as_percent_of_the_mean_size": 2.8, "mean_absolute_difference_in_changes_between_members_as_percent_of_their_mean_size": 6.7}, "CCSD(T) on a cluster against r²SCAN+rVV10": {"on_each_member's_sign": {"agree": 3, "disagree": 0}, "on_each_pair's_order": {"agree": 3, "disagree": 0}, "mean_difference": 0.123, "mean_absolute_difference_as_percent_of_the_mean_size": 26.1, "mean_absolute_difference_in_changes_between_members_as_percent_of_their_mean_size": 6.7}, "RPBE against r²SCAN+rVV10": {"on_each_member's_sign": {"agree": 3, "disagree": 0}, "on_each_pair's_order": {"agree": 3, "disagree": 0}, "mean_difference": -0.01, "mean_absolute_difference_as_percent_of_the_mean_size": 9.2, "mean_absolute_difference_in_changes_between_members_as_percent_of_their_mean_size": 18.3}, "ωB97M-V on a cluster against r²SCAN+rVV10": {"on_each_member's_sign": {"agree": 3, "disagree": 0}, "on_each_pair's_order": {"agree": 3, "disagree": 0}, "mean_difference": 0.113, "mean_absolute_difference_as_percent_of_the_mean_size": 23.9, "mean_absolute_difference_in_changes_between_members_as_percent_of_their_mean_size": 8.3}}}, {"quantity": "the saddle's energy from the gas, in eV", "methods_and_checks": ["Plane-wave PAW DFT on slabs in VASP 6.6.1, with no zero-point terms. A learned potential proposed the structures, r²SCAN+rVV10 converged them, and any other method is a single point on those. Where 17 saddles from the same search were set against experiments, mostly for small molecules on silicon and metals, r²SCAN+rVV10's energy from the gas was off by 0.38 eV on average (70% of their mean size), and too low in 16. Against seven measured activation energies of eliminations from silanes, halodisilanes and germanes in the gas, r²SCAN+rVV10 with zero-point terms was off by 0.18 eV on average (8%), and missed our mark on the changes between like reactions (0.28 eV off, or about 100% of their mean size). On those molecules ωB97M-V (7%) and CCSD(T) (5%) met our marks. The highest step of one atom's removal didn't predict the measured activation energies of eight whole etches of Si and SiO₂, and missed our mark. Three of those, all by halogens or their atoms, had a stage for which no path to a stable product was found, and the other five were off by 0.8 eV on average (about 80%). These checks, and any counts of repeated searches, are from calculations in our DFT code, another code. The quickest 26 of 28 steps that were searched afresh in both codes had the same sort of outcome, though in one a search found only a part of the path. Their r²SCAN+rVV10 barriers and other energies differed by a mean 0.018 eV (under 2%), and by at most 0.05 eV but for two reaction energies (0.13 and 0.28 eV), whose searches probably found different products. The other 2 weren't compared. RPBE has no dispersion term, so can put a state that dispersion binds, as it does a large adsorbed molecule, far too high. The methods' agreement is therefore also counted without it. A value “on a cluster” is a hybrid's on the slab, corrected to the named method on a cluster that is cut from it, and so isn't independent of that hybrid's."], "members": [{"member": "HCl", "note": "The bond may stay as a dative one, so this is an addition across it.", "r²SCAN+rVV10": -0.28, "CCSD(T) on a cluster": -0.12, "HSE06-D3(BJ)": -0.18, "rev-vdW-DF2": -0.2, "RPBE": 0.28, "ωB97M-V on a cluster": -0.12}, {"member": "HF", "note": "Its own record lists a doubt. The bond may stay as a dative one, so this is an addition across it.", "r²SCAN+rVV10": -0.54, "CCSD(T) on a cluster": -0.34, "HSE06-D3(BJ)": -0.37, "rev-vdW-DF2": -0.43, "RPBE": -0.02, "ωB97M-V on a cluster": -0.38}, {"member": "H₂O", "note": "The bond may stay as a dative one, so this is an addition across it.", "r²SCAN+rVV10": -0.28, "CCSD(T) on a cluster": -0.11, "HSE06-D3(BJ)": -0.13, "rev-vdW-DF2": -0.18, "RPBE": 0.33, "ωB97M-V on a cluster": -0.14}], "agreement": {"margin": 0.03, "all methods but CCSD(T) on a cluster and RPBE and ωB97M-V on a cluster": {"on_each_member's_sign": {"agree": 3, "disagree": 0}, "on_each_pair's_order": {"agree": 2, "disagree": 0, "too_close_to_tell": 1}}, "all methods": {"on_each_member's_sign": {"agree": 0, "disagree": 2, "too_close_to_tell": 1}, "on_each_pair's_order": {"agree": 2, "disagree": 0, "too_close_to_tell": 1}}, "HSE06-D3(BJ) against r²SCAN+rVV10": {"on_each_member's_sign": {"agree": 3, "disagree": 0}, "on_each_pair's_order": {"agree": 2, "disagree": 0, "too_close_to_tell": 1}, "mean_difference": 0.14, "mean_absolute_difference_as_percent_of_the_mean_size": 38.2, "mean_absolute_difference_in_changes_between_members_as_percent_of_their_mean_size": 26.9}, "rev-vdW-DF2 against r²SCAN+rVV10": {"on_each_member's_sign": {"agree": 3, "disagree": 0}, "on_each_pair's_order": {"agree": 2, "disagree": 0, "too_close_to_tell": 1}, "mean_difference": 0.0967, "mean_absolute_difference_as_percent_of_the_mean_size": 26.4, "mean_absolute_difference_in_changes_between_members_as_percent_of_their_mean_size": 11.5}, "CCSD(T) on a cluster against r²SCAN+rVV10": {"on_each_member's_sign": {"agree": 3, "disagree": 0}, "on_each_pair's_order": {"agree": 2, "disagree": 0, "too_close_to_tell": 1}, "mean_difference": 0.177, "mean_absolute_difference_as_percent_of_the_mean_size": 48.2, "mean_absolute_difference_in_changes_between_members_as_percent_of_their_mean_size": 15.4}, "RPBE against r²SCAN+rVV10": {"on_each_member's_sign": {"agree": 0, "disagree": 2, "too_close_to_tell": 1}, "on_each_pair's_order": {"agree": 2, "disagree": 0, "too_close_to_tell": 1}, "mean_difference": 0.563, "mean_absolute_difference_as_percent_of_the_mean_size": 153.6, "mean_absolute_difference_in_changes_between_members_as_percent_of_their_mean_size": 34.6}, "ωB97M-V on a cluster against r²SCAN+rVV10": {"on_each_member's_sign": {"agree": 3, "disagree": 0}, "on_each_pair's_order": {"agree": 2, "disagree": 0, "too_close_to_tell": 1}, "mean_difference": 0.153, "mean_absolute_difference_as_percent_of_the_mean_size": 41.8, "mean_absolute_difference_in_changes_between_members_as_percent_of_their_mean_size": 7.7}}}, {"quantity": "the adsorption energy, in eV", "methods_and_checks": ["Plane-wave PAW DFT on slabs in VASP 6.6.1, with no zero-point terms. A learned potential proposed the structures, r²SCAN+rVV10 converged them, and any other method is a single point on those. Where 17 saddles from the same search were set against experiments, mostly for small molecules on silicon and metals, r²SCAN+rVV10's energy from the gas was off by 0.38 eV on average (70% of their mean size), and too low in 16. Against seven measured activation energies of eliminations from silanes, halodisilanes and germanes in the gas, r²SCAN+rVV10 with zero-point terms was off by 0.18 eV on average (8%), and missed our mark on the changes between like reactions (0.28 eV off, or about 100% of their mean size). On those molecules ωB97M-V (7%) and CCSD(T) (5%) met our marks. The highest step of one atom's removal didn't predict the measured activation energies of eight whole etches of Si and SiO₂, and missed our mark. Three of those, all by halogens or their atoms, had a stage for which no path to a stable product was found, and the other five were off by 0.8 eV on average (about 80%). These checks, and any counts of repeated searches, are from calculations in our DFT code, another code. The quickest 26 of 28 steps that were searched afresh in both codes had the same sort of outcome, though in one a search found only a part of the path. Their r²SCAN+rVV10 barriers and other energies differed by a mean 0.018 eV (under 2%), and by at most 0.05 eV but for two reaction energies (0.13 and 0.28 eV), whose searches probably found different products. The other 2 weren't compared. RPBE has no dispersion term, so can put a state that dispersion binds, as it does a large adsorbed molecule, far too high. The methods' agreement is therefore also counted without it. A value “on a cluster” is a hybrid's on the slab, corrected to the named method on a cluster that is cut from it, and so isn't independent of that hybrid's."], "members": [{"member": "HCl", "note": "The bond may stay as a dative one, so this is an addition across it.", "r²SCAN+rVV10": -0.5, "CCSD(T) on a cluster": -0.48, "HSE06-D3(BJ)": -0.44, "rev-vdW-DF2": -0.42, "RPBE": 0.02, "ωB97M-V on a cluster": -0.49}, {"member": "HF", "note": "Its own record lists a doubt. The bond may stay as a dative one, so this is an addition across it.", "r²SCAN+rVV10": -0.92, "CCSD(T) on a cluster": -0.82, "HSE06-D3(BJ)": -0.75, "rev-vdW-DF2": -0.81, "RPBE": -0.34, "ωB97M-V on a cluster": -0.86}, {"member": "H₂O", "note": "The bond may stay as a dative one, so this is an addition across it.", "r²SCAN+rVV10": -1.1, "CCSD(T) on a cluster": -1.06, "HSE06-D3(BJ)": -0.97, "rev-vdW-DF2": -0.97, "RPBE": -0.47, "ωB97M-V on a cluster": -1.06}], "agreement": {"margin": 0.03, "all methods but CCSD(T) on a cluster and RPBE and ωB97M-V on a cluster": {"on_each_member's_sign": {"agree": 3, "disagree": 0}, "on_each_pair's_order": {"agree": 3, "disagree": 0}}, "all methods": {"on_each_member's_sign": {"agree": 2, "disagree": 0, "too_close_to_tell": 1}, "on_each_pair's_order": {"agree": 3, "disagree": 0}}, "HSE06-D3(BJ) against r²SCAN+rVV10": {"on_each_member's_sign": {"agree": 3, "disagree": 0}, "on_each_pair's_order": {"agree": 3, "disagree": 0}, "mean_difference": 0.12, "mean_absolute_difference_as_percent_of_the_mean_size": 14.3, "mean_absolute_difference_in_changes_between_members_as_percent_of_their_mean_size": 18.3}, "rev-vdW-DF2 against r²SCAN+rVV10": {"on_each_member's_sign": {"agree": 3, "disagree": 0}, "on_each_pair's_order": {"agree": 3, "disagree": 0}, "mean_difference": 0.107, "mean_absolute_difference_as_percent_of_the_mean_size": 12.7, "mean_absolute_difference_in_changes_between_members_as_percent_of_their_mean_size": 8.3}, "CCSD(T) on a cluster against r²SCAN+rVV10": {"on_each_member's_sign": {"agree": 3, "disagree": 0}, "on_each_pair's_order": {"agree": 3, "disagree": 0}, "mean_difference": 0.0533, "mean_absolute_difference_as_percent_of_the_mean_size": 6.3, "mean_absolute_difference_in_changes_between_members_as_percent_of_their_mean_size": 13.3}, "RPBE against r²SCAN+rVV10": {"on_each_member's_sign": {"agree": 2, "disagree": 0, "too_close_to_tell": 1}, "on_each_pair's_order": {"agree": 3, "disagree": 0}, "mean_difference": 0.577, "mean_absolute_difference_as_percent_of_the_mean_size": 68.7, "mean_absolute_difference_in_changes_between_members_as_percent_of_their_mean_size": 18.3}, "ωB97M-V on a cluster against r²SCAN+rVV10": {"on_each_member's_sign": {"agree": 3, "disagree": 0}, "on_each_pair's_order": {"agree": 3, "disagree": 0}, "mean_difference": 0.0367, "mean_absolute_difference_as_percent_of_the_mean_size": 4.4, "mean_absolute_difference_in_changes_between_members_as_percent_of_their_mean_size": 8.3}}}, {"quantity": "the reaction energy, in eV", "methods_and_checks": ["Plane-wave PAW DFT on slabs in VASP 6.6.1, with no zero-point terms. A learned potential proposed the structures, r²SCAN+rVV10 converged them, and any other method is a single point on those. Where 17 saddles from the same search were set against experiments, mostly for small molecules on silicon and metals, r²SCAN+rVV10's energy from the gas was off by 0.38 eV on average (70% of their mean size), and too low in 16. Against seven measured activation energies of eliminations from silanes, halodisilanes and germanes in the gas, r²SCAN+rVV10 with zero-point terms was off by 0.18 eV on average (8%), and missed our mark on the changes between like reactions (0.28 eV off, or about 100% of their mean size). On those molecules ωB97M-V (7%) and CCSD(T) (5%) met our marks. The highest step of one atom's removal didn't predict the measured activation energies of eight whole etches of Si and SiO₂, and missed our mark. Three of those, all by halogens or their atoms, had a stage for which no path to a stable product was found, and the other five were off by 0.8 eV on average (about 80%). These checks, and any counts of repeated searches, are from calculations in our DFT code, another code. The quickest 26 of 28 steps that were searched afresh in both codes had the same sort of outcome, though in one a search found only a part of the path. Their r²SCAN+rVV10 barriers and other energies differed by a mean 0.018 eV (under 2%), and by at most 0.05 eV but for two reaction energies (0.13 and 0.28 eV), whose searches probably found different products. The other 2 weren't compared. RPBE has no dispersion term, so can put a state that dispersion binds, as it does a large adsorbed molecule, far too high. The methods' agreement is therefore also counted without it. A value “on a cluster” is a hybrid's on the slab, corrected to the named method on a cluster that is cut from it, and so isn't independent of that hybrid's."], "members": [{"member": "HCl", "note": "The bond may stay as a dative one, so this is an addition across it. It's to the lowest product found, which is at another bond or site than the path. The path's own is -0.75 eV in r²SCAN+rVV10. ", "r²SCAN+rVV10": -1.24, "HSE06-D3(BJ)": -1.17, "rev-vdW-DF2": -1.08, "RPBE": -0.68}, {"member": "HF", "note": "Its own record lists a doubt. The bond may stay as a dative one, so this is an addition across it. It's to the lowest product found, which is at another bond or site than the path. The path's own is -0.95 eV in r²SCAN+rVV10.", "r²SCAN+rVV10": -1.39, "HSE06-D3(BJ)": -1.24, "rev-vdW-DF2": -1.26, "RPBE": -0.92}, {"member": "H₂O", "note": "The bond may stay as a dative one, so this is an addition across it. It's to the lowest product found, which is at another bond or site than the path. The path's own is -0.40 eV in r²SCAN+rVV10.", "r²SCAN+rVV10": -0.79, "HSE06-D3(BJ)": -0.65, "rev-vdW-DF2": -0.71, "RPBE": -0.17}], "agreement": {"margin": 0.03, "all methods but RPBE": {"on_each_member's_sign": {"agree": 3, "disagree": 0}, "on_each_pair's_order": {"agree": 3, "disagree": 0}}, "all methods": {"on_each_member's_sign": {"agree": 3, "disagree": 0}, "on_each_pair's_order": {"agree": 3, "disagree": 0}}, "HSE06-D3(BJ) against r²SCAN+rVV10": {"on_each_member's_sign": {"agree": 3, "disagree": 0}, "on_each_pair's_order": {"agree": 3, "disagree": 0}, "mean_difference": 0.12, "mean_absolute_difference_as_percent_of_the_mean_size": 10.5, "mean_absolute_difference_in_changes_between_members_as_percent_of_their_mean_size": 13.3}, "rev-vdW-DF2 against r²SCAN+rVV10": {"on_each_member's_sign": {"agree": 3, "disagree": 0}, "on_each_pair's_order": {"agree": 3, "disagree": 0}, "mean_difference": 0.123, "mean_absolute_difference_as_percent_of_the_mean_size": 10.8, "mean_absolute_difference_in_changes_between_members_as_percent_of_their_mean_size": 13.3}, "RPBE against r²SCAN+rVV10": {"on_each_member's_sign": {"agree": 3, "disagree": 0}, "on_each_pair's_order": {"agree": 3, "disagree": 0}, "mean_difference": 0.55, "mean_absolute_difference_as_percent_of_the_mean_size": 48.2, "mean_absolute_difference_in_changes_between_members_as_percent_of_their_mean_size": 25.0}}}]}